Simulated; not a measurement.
{"formula": "Ti5NbPd4", "space_group": "P4/mmm", "property": "relaxed structure and formation energy", "method": {"name": "r²SCAN", "program": "dft", "known_error": "On alloys and other crystals with few anions or none in our tests, it missed measured formation enthalpies by 0.05 eV per atom and volumes by 1.5% on average. Its competing phases and elements may have used any of our builds. Put on one zero, their energies agreed within 0.13 meV per atom in nine of ten, but about one magnetic run in fifty ended in another state."}, "notes": ["A learned potential took the relaxation's first steps, and DFT finished it. No distortion of lower symmetry was looked for, except any that an order of spins or orbitals brings, so the crystal may be unstable against one.", "The hull is built from a list of measured and predicted phases of these elements, in the same method. Most of those were relaxed by a learned potential and then loosely by DFT, which in a few left the potential's cell as it was.", "In our tests the cohesive energies of 22 transition metals missed by 0.4 eV per atom on average, and a compound carries its elements' errors in proportion.", "The states at the Fermi level are averaged over about 0.1 eV.", "A label such as Ti1 counts that element's sites, in the structure's order.", "The formation energy is relative to ω-Ti (lower in r²SCAN than its usual form), bcc Nb and fcc Pd (ferromagnetic in r²SCAN, unlike the real metal; the moments lower that metal by about 10 meV per Pd atom).", "Our list of phases has no other structure of this formula, so none was compared.", "r²SCAN can give a metal moments that are too large, or that the real one lacks, and can choose the wrong order."], "structure": {"cell": {"a": 3.288, "c": 14.856}, "sites": [["Ti", "1a", 0, 0, 0], ["Ti", "2g", 0, 0, 0.195], ["Ti", "2g", 0, 0, 0.3966], ["Nb", "1d", 0.5, 0.5, 0.5], ["Pd", "2h", 0.5, 0.5, 0.0961], ["Pd", "2h", 0.5, 0.5, 0.2887]], "relaxed_in": "r²SCAN", "before_relaxation": {"source": "a calculated one from the Alexandria database", "space_group": "P4/mmm", "cell": {"a": 3.299, "c": 14.879}, "sites": [["Ti", "1a", 0, 0, 0], ["Ti", "2g", 0, 0, 0.1931], ["Ti", "2g", 0, 0, 0.3971], ["Nb", "1d", 0.5, 0.5, 0.5], ["Pd", "2h", 0.5, 0.5, 0.0962], ["Pd", "2h", 0.5, 0.5, 0.2894]]}}, "values": {"formation_energy_eV_per_atom": -0.414, "energy_above_hull_meV_per_atom": 56, "cohesive_energy_eV_per_atom": 5.04, "band_gap_eV": 0.0, "states_at_fermi_level_per_eV_per_atom": 0.92, "unenhanced_sommerfeld_coefficient_mJ_per_K2_per_mol_of_atoms": 2.18, "density_g_per_cm3": 7.84, "volume_Å3_per_atom": 16.06, "magnetic_order": "antiferromagnetic", "kind_of_order_is_decided_in_this_method": true, "net_moment_μB_per_formula_unit": 0.0, "dimensions_of_bonding": 3, "is_polar": false, "nearest_neighbours_Å": {"Ti–Pd": 2.71, "Ti–Nb": 2.79}, "neighbours": {"Ti1": "8 Pd at 2.73 Å and 6 Ti (2 at 2.90 and 4 at 3.29 Å)", "Ti2": "8 Pd (4 at 2.71 and 4 at 2.75 Å) and 6 Ti (1 at 2.90, 1 at 3.00 and 4 at 3.29 Å)", "Ti3": "4 Nb at 2.79 Å, 4 Pd at 2.82 Å and 6 Ti (1 at 3.00, 1 at 3.07 and 4 at 3.29 Å)", "Nb": "8 Ti at 2.79 Å, 2 Pd at 3.14 Å and 4 Nb at 3.29 Å", "Pd1": "8 Ti (4 at 2.73 and 4 at 2.75 Å) and 2 Pd at 2.86 Å", "Pd2": "8 Ti (4 at 2.71 and 4 at 2.82 Å), 1 Pd at 2.86 Å and 1 Nb at 3.14 Å"}, "lowest_mixture_of_other_formulas": [{"formula": "Ti2Pd", "space_group": "I4/mmm", "share_of_atoms": 0.535, "formation_energy_eV_per_atom": -0.453, "structure_is_from": "the Materials Project"}, {"formula": "Ti2Pd3", "space_group": "Cmcm", "share_of_atoms": 0.358, "formation_energy_eV_per_atom": -0.616, "structure_is_from": "the Materials Project"}, {"formula": "Nb15Pd", "space_group": "Pm-3m", "share_of_atoms": 0.107, "formation_energy_eV_per_atom": -0.062, "structure_is_from": "our own calculations"}], "energy_above_that_mixture_meV_per_atom": 56}, "run_times": {"relaxation_and_ground_state": ["The learned potential PET-MAD, first guess at the structure, which DFT may not use (10 atoms): 10 s on 4 vCPUs (AMD EPYC).", "r²SCAN single point, 6 runs (10 atoms): from 10 s (50 k-points, spin-polarised) to 31 s (256 k-points, spin-polarised, light settings) on 4 vCPUs (AMD EPYC), summing to 1.8 min.", "r²SCAN single point, 13 runs (spin-polarised): from 11 s to 39 s (both of those: 20 atoms, 128 k-points, light settings) on 16 vCPUs (AMD EPYC), summing to 4.0 min.", "r²SCAN relaxation, 4 runs (spin-polarised): from 11 s (10 atoms, 256 k-points, 6 steps) to 53 s (20 atoms, 288 k-points, 4 steps) on 16 vCPUs (AMD EPYC), summing to 1.9 min.", "r²SCAN single point with band energies (20 atoms, 288 k-points, bands at 91 k-points, spin-polarised): 50 s on 16 vCPUs (AMD EPYC).", "Together these used 1.9 vCPU-hours."]}}